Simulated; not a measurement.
{"material": "amorphous Ti₇₀B₃₀", "family": "amorphous metals", "design": {"base": "Ti", "second": "B", "second_percent": 30, "third": null, "third_percent": 0, "fourth": null, "fourth_percent": 0}, "nominal_atomic_percent": {"B": 30.0, "Ti": 70.0}, "method": "One cell of this glass, which learned potentials quenched from the melt and DFT then relaxed. One cell's values scatter about the glass's. So fast a quench leaves more disorder than a real glass has, and the composition may really crystallise or unmix. VASP then calculated the cells in r²SCAN at one k-point, without spin. A cell counts as relaxed if no force is over 0.15 eV/Å. A learned potential proposes how the ions follow a strain, and directions in which it slides are pinned. That can leave one cell's modulus a fifth too high. The moduli are Voigt's averages, an upper bound. Neighbours are counted within the mean of their solid-angle shells (but within 0.4 Å of the sum of their covalent radii for a pair of B or P with B, Si, P or Ge), and their means are over the atoms. The mean bond length is over all those pairs. The check against measurements used each kind of bond's median instead, and not this mean. The formation energy is from the elements' crystals and molecules, whose runs had their own cutoff and k-meshes, with no correction.", "check_against_measurements": {"summary": "Against measurements on amorphous metals, this method's mean error, and its root-mean-square error in a change, were: density 3% high and 9% (31 cases); Young's modulus 9% low and 17% (58 cases, and 2 with no value). Over amorphous materials of all sorts, they were 1% high and 2% for 50 bond lengths, and 1% high and 13% for 53 coordination numbers. No formation energy or thermal conductivity was compared. Magnetisations were compared almost only for alloys rich in Fe, Co and Ni. The spins start parallel, so a dilute alloy can keep a moment here and really be no ferromagnet, as Co₄₅Y₅₅ did, with 0.12 T.", "properties": {"density": {"bar": "missed, with an error in a change of 9%, against a bar of 5.5% and 80% for predicting no change", "least_change_taken_as_resolved": "10%"}, "Young's modulus": {"bar": "missed, with an error in a change of 17% (20% among films), against a bar of 11% and 81% for predicting no change", "least_change_taken_as_resolved": "22%"}}}, "atoms_in_the_cell": {"B": 30, "Ti": 70}, "density_g_per_cm3": 4.473, "youngs_modulus_gpa": null, "mean_coordination": 11.48, "mean_bond_length_angstrom": 2.687, "formation_energy_ev_per_atom": -0.297, "bulk_modulus_gpa": null, "shear_modulus_gpa": null, "failures": [], "structure_from_the_learned_potential": {"cubic_cell_side_angstrom": 11.113, "positions_angstrom": {"B": [[4.65, 2.458, 8.483], [1.536, 8.504, 2.931], [6.524, 4.181, 10.856], [5.032, 8.088, 7.658], [7.56, 1.423, 0.714], [5.312, 6.814, 8.876], [5.518, 9.666, 7.769], [7.943, 6.592, 6.676], [2.822, 7.883, 3.892], [2.146, 3.886, 5.245], [3.363, 0.04, 5.745], [0.111, 7.847, 2.197], [10.325, 9.212, 1.4], [10.056, 2.506, 5.969], [8.167, 0.213, 10.747], [8.977, 0.716, 9.11], [0.638, 2.418, 2.692], [7.537, 3.086, 0.622], [9.33, 8.318, 9.575], [7.378, 4.998, 6.104], [7.032, 7.28, 1.809], [6.332, 1.962, 5.057], [4.466, 2.785, 2.667], [8.556, 9.288, 4.275], [5.706, 8.325, 1.045], [0.967, 10.35, 8.309], [8.451, 6.888, 10.175], [9.256, 10.258, 5.573], [8.381, 6.6, 0.852], [2.26, 4.66, 8.559]], "Ti": [[4.783, 0.198, 3.752], [9.131, 3.099, 8.128], [1.074, 5.662, 6.787], [9.05, 7.833, 2.666], [1.434, 8.364, 6.17], [7.24, 4.902, 2.032], [7.153, 9.125, 6.116], [5.594, 6.2, 6.55], [8.448, 0.982, 6.759], [9.352, 2.732, 2.098], [10.252, 5.442, 2.177], [4.985, 6.785, 2.818], [5.387, 0.518, 6.712], [2.476, 3.901, 2.98], [7.913, 8.839, 0.225], [3.004, 1.24, 1.814], [2.579, 2.774, 9.842], [4.266, 4.685, 1.133], [4.698, 4.601, 9.455], [7.003, 2.151, 9.562], [10.334, 10.213, 10.46], [7.429, 6.561, 4.403], [2.188, 11.022, 10.276], [4.46, 8.826, 5.276], [7.337, 5.202, 8.56], [2.688, 1.177, 7.631], [0.396, 11.052, 6.241], [6.532, 9.189, 3.01], [0.084, 4.297, 9.24], [6.596, 2.066, 2.695], [10.163, 1.171, 4.145], [0.666, 3.498, 0.773], [10.747, 9.663, 3.727], [0.89, 8.212, 9.03], [7.297, 7.881, 8.469], [5.61, 4.326, 4.262], [0.478, 6.806, 4.225], [1.822, 5.592, 10.579], [7.564, 0.215, 4.399], [0.072, 3.925, 4.277], [4.976, 8.931, 9.963], [9.662, 1.946, 10.837], [10.504, 7.218, 0.086], [2.091, 6.52, 2.054], [1.661, 1.674, 4.546], [2.26, 10.214, 4.08], [9.717, 9.749, 7.825], [0.901, 3.045, 6.92], [4.044, 2.351, 4.948], [8.897, 4.667, 10.841], [1.446, 8.994, 0.712], [9.649, 5.034, 6.157], [5.123, 2.392, 0.344], [8.258, 3.27, 4.678], [0.084, 1.269, 8.778], [3.17, 9.715, 7.751], [6.322, 3.163, 6.952], [3.189, 6.768, 8.003], [6.03, 10.872, 0.739], [6.305, 6.443, 10.908], [3.165, 5.914, 4.946], [8.798, 10.894, 1.865], [9.809, 6.562, 8.303], [3.623, 4.021, 7.027], [9.692, 7.916, 5.812], [3.629, 7.198, 10.951], [7.211, 10.471, 8.924], [4.682, 0.457, 9.414], [0.375, 0.484, 1.509], [3.805, 9.251, 2.052]]}}, "structure_relaxed_by_dft": {"cubic_cell_side_angstrom": 11.091, "positions_angstrom": {"B": [[4.641, 2.462, 8.356], [1.567, 8.44, 2.885], [6.538, 4.174, 10.812], [4.974, 8.09, 7.719], [7.574, 1.402, 0.709], [5.281, 6.807, 8.853], [5.496, 9.658, 7.701], [7.898, 6.587, 6.621], [2.845, 7.83, 3.84], [2.052, 3.814, 5.268], [3.216, 0.011, 5.833], [0.137, 7.856, 2.174], [10.363, 9.223, 1.431], [9.8, 2.781, 5.768], [8.158, 0.189, 10.728], [9.021, 0.675, 9.178], [0.566, 2.373, 2.715], [7.51, 3.063, 0.623], [9.395, 8.22, 9.532], [7.282, 5.013, 6.009], [7.0, 7.309, 1.801], [6.128, 2.054, 4.935], [4.481, 2.839, 2.665], [8.642, 9.501, 4.233], [5.713, 8.351, 1.051], [0.983, 10.326, 8.584], [8.436, 6.863, 10.146], [9.413, 10.283, 5.588], [8.345, 6.597, 0.874], [2.364, 4.649, 8.591]], "Ti": [[4.807, 0.141, 3.798], [9.161, 3.195, 8.161], [1.047, 5.535, 6.729], [9.016, 7.899, 2.695], [1.603, 8.14, 6.076], [7.108, 4.879, 2.017], [7.228, 9.142, 6.094], [5.52, 6.255, 6.499], [8.833, 1.057, 6.873], [9.304, 2.731, 2.102], [9.997, 5.468, 2.339], [4.965, 6.829, 2.797], [5.27, 0.588, 6.705], [2.412, 3.822, 2.887], [7.907, 8.844, 0.168], [3.063, 1.207, 1.878], [2.597, 2.792, 10.008], [4.223, 4.757, 1.102], [4.65, 4.621, 9.439], [7.021, 2.179, 9.563], [10.322, 10.161, 10.479], [7.321, 6.579, 4.37], [2.34, 10.987, 10.371], [4.467, 8.777, 5.306], [7.245, 5.195, 8.509], [2.648, 1.198, 7.702], [0.651, 10.763, 6.291], [6.581, 9.252, 3.044], [0.243, 4.184, 9.126], [6.575, 1.968, 2.663], [10.18, 1.148, 4.262], [0.503, 3.63, 0.811], [10.848, 9.642, 3.718], [0.814, 8.121, 8.89], [7.283, 7.895, 8.409], [5.512, 4.336, 4.259], [0.572, 6.769, 4.159], [1.771, 5.599, 10.517], [7.547, 0.363, 4.673], [0.064, 3.917, 4.222], [5.056, 8.958, 9.93], [9.664, 1.921, 10.887], [10.465, 7.164, 0.116], [2.085, 6.494, 1.968], [1.639, 1.525, 4.533], [2.351, 10.154, 3.984], [9.672, 9.719, 7.868], [0.662, 2.759, 6.765], [3.892, 2.337, 4.846], [8.917, 4.663, 10.826], [1.439, 8.902, 0.591], [9.544, 5.062, 6.027], [5.137, 2.429, 0.403], [8.074, 3.374, 4.539], [0.127, 1.247, 8.937], [3.147, 9.695, 7.866], [6.431, 3.09, 6.901], [3.153, 6.688, 7.945], [6.023, 10.831, 0.669], [6.291, 6.427, 10.895], [3.118, 5.81, 4.89], [8.767, 10.867, 1.935], [9.748, 6.448, 8.286], [3.61, 3.982, 6.974], [9.739, 7.923, 5.756], [3.663, 7.181, 10.879], [7.177, 10.553, 8.814], [4.686, 0.535, 9.411], [0.408, 0.492, 1.495], [3.796, 9.245, 1.978]]}}, "notes_on_the_results": {"why_null": "Values of youngs_modulus_gpa, bulk_modulus_gpa and shear_modulus_gpa that aren't known to be sound are left out."}, "run_times": ["melt and quench on the learned potential PET-MAD-S 1.6, 6 runs (100 atoms): 3,387 to 7,346 s each on 4 vCPUs (AMD EPYC, Intel Xeon).", "r²SCAN relaxation in VASP, 6 runs (100 atoms): 771 to 2,061 s each on 16 vCPUs (AMD EPYC, Intel Xeon).", "r²SCAN elastic constants in VASP, 6 runs (100 atoms): 1,174 to 2,127 s each on 16 vCPUs (AMD EPYC, Intel Xeon)."]}